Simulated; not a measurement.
{"material": "amorphous SiO₂/largely crystalline HfO₂ with an oxide layer of 75% P and 25% Zr", "family": "dipole layers between amorphous silica and largely crystalline hafnia", "design": {"dopant": "Zr", "codopant": "P", "share": 75}, "added_cations_1e14_per_cm2": {"P": 5.44, "Zr": 1.81}, "method": "Learned potentials made this structure. NEP89 quenched the two films, and PET-MAD relaxed them, and then, with every mass set to 25 u, melted the middle of the stack at 5000 K, held it at 3200 K for 4.5 ps, cooled it to 1400 K in 9 ps and then to 100 K, and relaxed it. r²SCAN at 500 eV (PAW, Γ point, dipole correction) then relaxed it for up to 12 steps, towards 0.12 eV/Å. Atoms tagged 0 stayed where the potentials put them, and those tagged 2 moved as one body. The undoped stacks' and crystalline oxides' values were calculated beforehand in the DFT code, with the same PAW files. A threshold shift is the vacuum step of a blank, which is the same stack with a layer of HfO₂, less this stack's. In trials with P alone, no chain of bonds joined the silica to the hafnia in 3 of 16 cells. The shift of such a cell is that of two separate faces with the oxide between them, and not of a bonded gate stack.", "check_against_measurements": "This method missed its check: for six elements, differences between mean shifts were 0.32 V off, where 0.25 was allowed and predicting no change gives 0.44. That supports a large change's direction, and not its size. The other quantities are unchecked. No measured shift was compared for P. No measured shift was compared for Zr.", "limits": "There is no silicon channel, gate metal or fixed charge, and the layer was put at the interface by hand. The potentials have no explicit long-range electrostatics. PET-MAD's energies favour large dipoles more than r²SCAN's do, so it probably exaggerates differences between layers. The slab's free faces can set its gap. The melt's height is fixed by an assumed volume for each oxide, which the added thickness mostly repeats.", "note": "This is one small glass. Its step scatters from glass to glass by 0.6 to 1.2 V, depending on the layer, so only the mean of many is a prediction. A state's shares are as the DFT code divides it among the atoms, and another division would give other shares.", "zero_of_the_shifts": "The blank only adds HfO₂ to HfO₂, which should shift nothing, yet its vacuum step lies 0.26 ± 0.05 V from that of the stack with no layer, for an unknown cause. So the zero of these shifts is unsure by about that much, and those from the blank were mostly more negative than the measured ones.", "threshold_shift_of_all_cells_V": {"mean": -0.471, "standard_error": 0.108, "cells": 128, "mean_from_the_stack_with_no_layer": -0.206}, "r2SCAN": {"vacuum_step_hafnia_less_silica_eV": -4.215, "slab_gap_eV": 1.373, "highest_filled_state_shares": {"O": 0.95, "Si": 0.05, "Hf": 0.0, "Zr": 0.0, "P": 0.0}, "lowest_empty_state_shares": {"O": 0.39, "Si": 0.0, "Hf": 0.6, "Zr": 0.0, "P": 0.0}, "threshold_shift_V": 2.938, "largest_force_left_eV_per_angstrom": 0.092, "dopants": {"P": {"effective_coordination_number": 3.88, "oxygen_bond_angstrom": 1.535, "share_of_its_oxygens_on_Si": 0.17, "share_of_its_oxygens_on_Hf": 0.61}, "Zr": {"effective_coordination_number": 5.14, "oxygen_bond_angstrom": 2.059, "share_of_its_oxygens_on_Si": 0.27, "share_of_its_oxygens_on_Hf": 0.45}}, "Si_O_Si_bridges": 45, "oxygens_on_one_Si": 7, "O_O_bonds": 0}, "structure_from_the_learned_potentials": {"cell_angstrom": [10.5, 10.5, 30.0], "elements": "O O O O O O Si O Si Si Si O O O O O Si Si Si O O O O O O Si Si Si O O O Si O O O O Si O O O O Si O O O O Si Si O O Si Si O O Si O O O O O Si Si Si Si O O O Si O O O Si O O Hf O O Hf Hf Hf O O O Hf O O O O Hf O O O Hf O O Hf O O O O Hf O Hf O O Hf O O O O O O Hf Hf Hf O Hf Hf O O O Hf Hf O Hf O O O Hf O Hf O O O O O O O O Hf Hf O O Hf O Zr O O O O O P O O O O O O O O O P P O O P O O Zr P P", "tags": "010001100100101110101101100111011110100001101111011100001100000110101010222211121121122122122121222111221222211122111111122211121211212121222211111111111111111111111111111", "positions_angstrom": [[2.609, 7.785, 8.165], [6.484, 5.684, 11.48], [5.663, 5.964, 8.382], [4.306, 8.141, 6.217], [8.296, 1.01, 6.053], [7.904, 8.088, 11.689], [7.913, 9.66, 11.083], [8.242, 5.737, 7.377], [5.286, 4.387, 8.316], [9.239, 4.072, 11.301], [10.488, 8.053, 6.331], [6.395, 3.799, 7.306], [2.721, 2.451, 11.756], [2.153, 3.563, 5.597], [5.659, 3.823, 9.765], [1.315, 9.922, 8.887], [1.632, 3.685, 11.635], [8.825, 5.439, 5.89], [1.291, 8.324, 8.883], [3.838, 4.085, 7.654], [4.688, 0.863, 12.668], [2.069, 4.931, 12.556], [0.274, 1.742, 5.886], [7.76, 3.415, 11.543], [5.519, 8.575, 12.855], [6.728, 1.001, 6.384], [0.624, 3.317, 6.131], [3.908, 8.598, 13.086], [7.888, 6.846, 9.579], [9.13, 10.164, 10.222], [6.477, 1.127, 8.011], [5.639, 0.303, 9.171], [0.034, 3.436, 12.079], [6.574, 10.014, 10.241], [5.187, 3.231, 12.062], [6.797, 8.0, 7.401], [0.446, 3.35, 9.224], [1.538, 8.068, 5.813], [9.853, 0.628, 8.081], [2.889, 5.972, 6.141], [6.051, 10.086, 5.96], [1.399, 8.874, 11.609], [0.576, 1.855, 9.799], [4.785, 4.361, 5.237], [0.778, 10.295, 11.256], [1.604, 4.138, 10.076], [4.262, 1.999, 11.528], [0.096, 0.29, 9.615], [9.567, 6.902, 5.593], [9.508, 3.948, 9.711], [6.797, 9.284, 13.556], [7.83, 6.567, 11.151], [9.976, 4.324, 5.561], [4.895, 9.647, 8.281], [7.15, 6.618, 8.194], [6.222, 2.207, 5.4], [0.896, 8.032, 12.92], [1.17, 7.79, 10.396], [7.487, 4.775, 5.128], [0.604, 3.731, 7.685], [3.409, 4.463, 6.12], [5.507, 8.925, 6.963], [6.265, 3.812, 5.686], [6.291, 4.077, 11.245], [3.06, 9.002, 11.794], [0.049, 7.833, 7.982], [9.732, 4.179, 16.582], [2.859, 7.511, 6.581], [9.077, 5.665, 11.691], [9.984, 9.557, 5.982], [7.699, 10.24, 12.623], [9.77, 0.587, 6.474], [8.824, 3.706, 22.858], [1.831, 8.957, 22.865], [7.074, 10.37, 23.344], [3.574, 1.311, 24.872], [0.508, 7.782, 19.866], [1.947, 9.344, 20.707], [3.705, 2.086, 16.921], [5.326, 2.458, 24.446], [3.682, 9.812, 14.24], [7.153, 0.572, 18.213], [3.58, 9.002, 24.824], [0.172, 3.042, 18.201], [9.181, 3.801, 19.293], [1.827, 6.235, 23.056], [7.077, 6.561, 24.868], [0.503, 4.986, 21.282], [7.076, 5.12, 23.342], [1.827, 3.707, 22.861], [4.34, 3.979, 18.601], [5.329, 3.704, 22.86], [3.576, 10.37, 23.347], [7.038, 4.756, 21.212], [8.826, 8.955, 22.862], [2.979, 4.931, 17.551], [0.078, 6.561, 24.87], [5.325, 0.983, 23.058], [7.076, 1.312, 24.868], [4.715, 6.12, 16.604], [5.699, 7.927, 20.97], [2.853, 6.72, 18.448], [8.825, 2.458, 24.443], [3.578, 3.752, 24.818], [3.383, 4.999, 21.191], [1.828, 7.706, 24.448], [1.827, 0.984, 23.057], [0.076, 1.312, 24.87], [3.578, 6.559, 24.868], [3.572, 10.417, 21.193], [5.231, 9.075, 19.466], [1.981, 3.134, 17.095], [0.076, 10.372, 23.346], [3.577, 5.12, 23.342], [8.682, 9.411, 20.822], [9.21, 9.678, 18.79], [5.179, 0.792, 20.129], [1.804, 6.261, 20.329], [5.338, 6.388, 19.714], [6.879, 10.236, 21.244], [3.88, 2.47, 20.757], [5.327, 7.707, 24.444], [1.826, 2.458, 24.446], [0.076, 9.003, 24.821], [5.158, 4.167, 20.436], [3.076, 7.733, 20.916], [0.968, 2.068, 19.765], [8.826, 0.982, 23.056], [0.067, 8.341, 17.917], [5.325, 8.955, 22.859], [8.243, 3.168, 20.807], [6.406, 2.476, 20.278], [5.327, 6.232, 23.053], [3.79, 9.023, 17.067], [7.074, 9.003, 24.818], [4.447, 3.829, 16.102], [7.076, 3.754, 24.82], [0.112, 10.044, 21.289], [0.073, 3.754, 24.817], [0.076, 5.122, 23.343], [8.827, 7.707, 24.447], [8.827, 6.234, 23.056], [7.625, 7.768, 20.682], [2.04, 3.275, 20.829], [4.344, 1.593, 15.063], [1.641, 6.397, 13.75], [10.363, 6.392, 17.456], [0.014, 5.97, 14.981], [9.559, 1.396, 17.653], [5.246, 5.34, 14.164], [8.759, 1.149, 20.067], [9.761, 5.635, 16.241], [3.388, 7.307, 13.823], [8.266, 6.224, 16.027], [1.637, 4.539, 19.122], [4.656, 1.269, 10.113], [2.37, 0.55, 16.578], [1.81, 9.624, 18.582], [4.434, 1.077, 18.386], [6.672, 7.913, 16.981], [6.079, 10.423, 14.552], [4.684, 0.476, 14.151], [2.415, 9.645, 17.108], [7.505, 8.203, 14.596], [9.074, 8.534, 16.481], [8.584, 0.67, 18.581], [1.36, 8.755, 16.412], [2.814, 5.388, 15.385], [4.851, 7.559, 18.056], [7.842, 7.776, 16.048], [4.41, 5.192, 15.337]]}, "structure_after_r2SCAN": {"cell_angstrom": [10.5, 10.5, 30.0], "elements": "O O O O O O Si O Si Si Si O O O O O Si Si Si O O O O O O Si Si Si O O O Si O O O O Si O O O O Si O O O O Si Si O O Si Si O O Si O O O O O Si Si Si Si O O O Si O O O Si O O Hf O O Hf Hf Hf O O O Hf O O O O Hf O O O Hf O O Hf O O O O Hf O Hf O O Hf O O O O O O Hf Hf Hf O Hf Hf O O O Hf Hf O Hf O O O Hf O Hf O O O O O O O O Hf Hf O O Hf O Zr O O O O O P O O O O O O O O O P P O O P O O Zr P P", "tags": "010001100100101110101101100111011110100001101111011100001100000110101010222211121121122122122121222111221222211122111111122211121211212121222211111111111111111111111111111", "positions_angstrom": [[2.609, 7.785, 8.165], [6.454, 5.735, 11.51], [5.663, 5.964, 8.382], [4.306, 8.141, 6.217], [8.296, 1.01, 6.053], [7.853, 8.151, 11.7], [7.879, 9.711, 11.101], [8.242, 5.737, 7.377], [5.286, 4.387, 8.316], [9.213, 4.146, 11.304], [10.488, 8.053, 6.331], [6.395, 3.799, 7.306], [2.695, 2.595, 11.745], [2.153, 3.563, 5.597], [5.662, 3.833, 9.772], [1.306, 9.943, 8.903], [1.584, 3.811, 11.661], [8.825, 5.439, 5.89], [1.293, 8.345, 8.873], [3.838, 4.085, 7.654], [4.535, 0.986, 12.684], [1.99, 5.03, 12.661], [0.274, 1.742, 5.886], [7.745, 3.472, 11.564], [5.452, 8.741, 13.039], [6.728, 1.001, 6.384], [0.624, 3.317, 6.131], [3.834, 8.756, 13.221], [7.868, 6.861, 9.59], [9.108, 10.201, 10.249], [6.477, 1.127, 8.011], [5.618, 0.325, 9.163], [-0.001, 3.523, 12.11], [6.533, 10.075, 10.28], [5.171, 3.297, 12.073], [6.797, 8.0, 7.401], [0.419, 3.405, 9.23], [1.538, 8.068, 5.813], [9.853, 0.628, 8.081], [2.889, 5.972, 6.141], [6.051, 10.086, 5.96], [1.385, 8.944, 11.604], [0.54, 1.907, 9.802], [4.785, 4.361, 5.237], [0.762, 10.357, 11.265], [1.54, 4.243, 10.102], [4.218, 2.106, 11.483], [0.077, 0.33, 9.609], [9.567, 6.902, 5.593], [9.481, 4.008, 9.72], [6.702, 9.559, 13.644], [7.795, 6.628, 11.164], [9.976, 4.324, 5.561], [4.895, 9.647, 8.281], [7.15, 6.618, 8.194], [6.222, 2.207, 5.4], [0.85, 8.094, 12.916], [1.213, 7.839, 10.409], [7.487, 4.775, 5.128], [0.604, 3.731, 7.685], [3.409, 4.463, 6.12], [5.507, 8.925, 6.963], [6.265, 3.812, 5.686], [6.282, 4.13, 11.244], [3.026, 9.104, 11.898], [0.049, 7.833, 7.982], [9.686, 4.718, 16.883], [2.859, 7.511, 6.581], [9.047, 5.734, 11.716], [9.984, 9.557, 5.982], [7.654, 10.35, 12.637], [9.77, 0.587, 6.474], [8.658, 4.386, 23.141], [1.665, 9.638, 23.148], [6.908, 11.051, 23.627], [3.408, 1.992, 25.155], [0.328, 8.414, 20.128], [1.782, 10.021, 20.939], [3.455, 2.434, 16.881], [5.16, 3.138, 24.729], [3.609, 10.006, 14.362], [6.882, 1.249, 18.64], [3.414, 9.683, 25.106], [0.023, 3.597, 18.505], [9.053, 4.424, 19.58], [1.661, 6.916, 23.339], [6.911, 7.242, 25.151], [0.347, 5.659, 21.554], [6.91, 5.801, 23.625], [1.661, 4.388, 23.144], [4.296, 4.783, 18.962], [5.163, 4.384, 23.142], [3.409, 11.05, 23.63], [6.91, 5.437, 21.506], [8.66, 9.635, 23.145], [2.871, 5.378, 17.821], [-0.089, 7.242, 25.153], [5.158, 1.664, 23.341], [6.91, 1.993, 25.151], [4.509, 6.555, 16.838], [5.49, 8.72, 21.192], [2.71, 7.23, 18.689], [8.659, 3.139, 24.726], [3.411, 4.433, 25.1], [3.209, 5.668, 21.491], [1.662, 8.387, 24.731], [1.66, 1.665, 23.34], [-0.091, 1.993, 25.153], [3.412, 7.24, 25.151], [3.449, 11.05, 21.426], [5.052, 9.728, 19.6], [1.867, 3.56, 17.42], [-0.09, 11.052, 23.629], [3.41, 5.801, 23.625], [8.5, 10.058, 21.11], [8.957, 10.319, 19.062], [5.029, 1.487, 20.228], [1.649, 6.892, 20.531], [5.178, 7.106, 20.038], [6.672, 10.877, 21.516], [3.723, 3.128, 20.978], [5.161, 8.388, 24.727], [1.66, 3.138, 24.729], [-0.091, 9.684, 25.104], [5.016, 4.868, 20.763], [2.876, 8.395, 21.146], [0.774, 2.658, 20.132], [8.66, 1.662, 23.338], [-0.188, 8.912, 18.194], [5.158, 9.636, 23.142], [8.086, 3.847, 21.086], [6.246, 3.157, 20.558], [5.161, 6.913, 23.336], [3.584, 9.533, 17.3], [6.908, 9.684, 25.101], [4.373, 4.194, 16.457], [6.91, 4.435, 25.103], [-0.053, 10.684, 21.575], [-0.093, 4.435, 25.1], [-0.09, 5.803, 23.626], [8.661, 8.388, 24.73], [8.661, 6.914, 23.339], [7.428, 8.443, 20.973], [1.883, 3.904, 21.115], [4.166, 1.862, 15.06], [1.564, 6.532, 13.832], [10.182, 6.96, 17.766], [0.004, 6.484, 15.29], [9.284, 2.031, 17.952], [5.234, 5.625, 14.49], [8.577, 1.795, 20.386], [9.696, 6.174, 16.514], [3.288, 7.481, 13.981], [8.187, 6.694, 16.258], [1.489, 5.079, 19.394], [4.627, 1.312, 10.11], [2.085, 0.939, 16.637], [1.607, 10.23, 18.793], [4.173, 1.752, 18.52], [6.467, 8.321, 17.134], [5.984, 10.754, 14.579], [4.551, 0.714, 14.178], [2.184, 10.097, 17.31], [7.438, 8.589, 14.782], [8.831, 9.049, 16.782], [8.346, 1.315, 18.912], [1.144, 9.137, 16.711], [2.723, 5.619, 15.582], [4.672, 8.062, 18.273], [7.682, 8.218, 16.25], [4.319, 5.539, 15.607]]}, "run_times": ["melt and quench of 2 cells with the learned potential PET-MAD, 64 runs (171 atoms): 2,041 to 5,690 s each on 4 vCPUs (AMD EPYC, Intel Xeon).", "r²SCAN relaxation, 128 runs (171 atoms): 149 to 889 s each on 16 vCPUs (AMD EPYC, Intel Xeon).", "HSE06 single point, 4 runs (171 atoms): 454 to 640 s each on 16 vCPUs (AMD EPYC, Intel Xeon)."]}